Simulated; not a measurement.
{"formula": "RbFe(SeO3)(SeO4)", "space_group": "R-3m", "property": "surface energy and band edges", "of": {"face": "(1 0 -1 7)", "terminations": ["O, with Rb at 0.44 Å and O at 1.24 Å beneath it as cut", "O, with O at 1.24 Å beneath it as cut"]}, "method": {"name": "r²SCAN+U (U = 2.5 eV on Fe) on a slab", "program": "dft"}, "notes": ["The cut isn't flat, but goes round some atoms.", "The cut breaks 10.5 Rb–O (3.11 to 3.23 Å) and 4.2 Fe–O (1.96 to 2.08 Å) bonds per nm², for the two new faces together.", "The slab's two sides differ, so its energy and stress are their means, and any pair of numbers is in the order of the terminations.", "With a U, the d or f electrons at a face may have several states, and no other was sought.", "The slab is bare and stoichiometric. A learned potential (PET-OMat) chose its cut.", "The remaining notes are on the crystal's structure and ground state.", "In our tests on oxides, the gap in r²SCAN with a U missed measured ones by 0.5 eV on average, and was about as often too wide as too narrow.", "r²SCAN+U can choose the wrong magnetic order, or give one to a crystal that really has none."], "caution": "Some of these results are doubtful; see the notes after them.", "structure": {"cell": {"a": 5.447, "c": 40.867}, "sites": [["Rb", "3a", 0, 0, 0], ["Rb", "3b", 0, 0, 0.5], ["Fe", "6c", 0, 0, 0.0981], ["Se", "6c", 0, 0, 0.2289], ["Se", "6c", 0, 0, 0.385], ["O", "6c", 0, 0, 0.3455], ["O", "18h", 0.1594, 0.8406, 0.791], ["O", "18h", 0.1646, 0.8354, 0.6012]], "relaxed_in": "r²SCAN+U (U = 2.5 eV on Fe)", "starting_structure": "a measured one from the Crystallography Open Database", "slab": {"atoms": 132, "thickness_A": 22.0, "surface_cell": {"a": 5.45, "b": 17.72, "gamma": 98.8}}}, "values": {"mean_surface_energy_J_per_m2": null, "ionisation_energy_eV": null, "electron_affinity_eV": null}, "ground_state": {"method": "r²SCAN+U", "program": "dft", "energy_above_hull_meV_per_atom": 0, "magnetic_order": "antiferromagnetic"}, "notes_on_the_results": {"notes": ["As cut, the slab has an electric field inside, from a polar cut or from charge that passes between its sides, and it wasn't relaxed. Another termination of this face needn't have one. Such a field tilts a slab's levels, and makes its energy depend on its thickness. So its figures are unreliable, and none is given as a value.", "The remaining notes are on the crystal's structure and ground state.", "A non-collinear magnetic order, of which none was calculated, is likely to be lower."], "on_the_method": {"known_error": "None applies, since it gives no value."}}, "run_times": {"this_property": ["The learned potential PET-OMat, first guess at the structure, which DFT may not use (44 atoms): 16 s on 4 vCPUs (AMD EPYC).", "The learned potential PET-OMat, screening and relaxations of candidate slabs, 7 runs: from 9 s (at most 96 atoms) to 13 min (at most 200 atoms, 5 faces) on 16 vCPUs (Intel Xeon), summing to 41 min.", "r²SCAN+U relaxation in a fixed cell, 5 runs (spin-polarised, cell with vacuum): from 4.5 min (88 atoms, 3 k-points, 7 steps) to 22 min (88 atoms, 21 k-points, 6 steps) on 16 vCPUs (Intel Xeon), summing to 60 min.", "r²SCAN+U relaxation in a fixed cell, 2 runs (spin-polarised, cell with vacuum): 14 min (220 atoms, 4 k-points, 13 steps) and 25 min (132 atoms, 21 k-points, 8 steps) on 32 vCPUs (Intel Xeon).", "r²SCAN+U single point, 13 runs (spin-polarised): from 16 s (44 atoms, 32 k-points) to 29 min (132 atoms, 8 k-points, cell with vacuum) on 16 vCPUs, summing to 1.8 h.", "r²SCAN+U single point, 3 runs (132 atoms, 40 k-points, spin-polarised, cell with vacuum): 16 to 65 min each on 32 vCPUs (Intel Xeon), summing to 2.2 h.", "r²SCAN+U single point with band energies, 3 runs (spin-polarised): from 14 s (44 atoms, 15 k-points, bands at 1 k-point) to 27 min (264 atoms, 2 k-points, bands at 10 k-points, cell with vacuum) on 16 vCPUs (Intel Xeon), summing to 50 min.", "HSE06 single point with band energies (44 atoms, 15 k-points, bands at 2 k-points, spin-polarised): 2.1 min on 32 vCPUs (Intel Xeon).", "HSE06 single point, out of memory (176 atoms, 2 k-points, spin-polarised, cell with vacuum): 72 s on 16 vCPUs (Intel Xeon).", "HSE06 single point (88 atoms, 8 k-points, spin-polarised, cell with vacuum): 18 min on 32 vCPUs (Intel Xeon).", "Together these used 170 vCPU-hours.", "These runs were for 4 cuts of its faces together."]}}